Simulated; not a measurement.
{"formula": "BiCuOSe", "space_group": "P4/nmm", "property": "relaxed structure and ground state", "method": {"name": "PBEsol", "program": "VASP 6.6.1", "in_general": "The crystal is relaxed with density functional theory in VASP, a plane-wave PAW code, using PBEsol, a GGA functional, with spin. DFT starts from a learned potential's guess (PET-MAD or PET-OMat) where that lies near the starting structure, and from the starting structure too where the guess goes far. A few collinear magnetic orders are tried wherever a moment survives, and the relaxation keeps the starting symmetry unless such an order lowers it. All this is at 0 K, for perfectly ordered crystals, without zero-point energy, spin–orbit coupling, a Hubbard U or long-range dispersion forces. VASP gives the energies, forces and stresses, and our own optimiser moves the atoms and the cell, with the stress corrected for the finite cutoff.", "caveats": ["Spin–orbit coupling, which is left out, may narrow or close this gap. In our tests on 266 insulators with bismuth, pooled over methods from PBE and r²SCAN to hybrids and G₀W₀, it took 0.45 eV off the gap in the median, and up to 1.7."]}, "structure": {"origin_choice": 2, "cell": {"a": 3.897, "c": 8.904}, "sites": [["Bi", "2c", 0.25, 0.25, 0.3581], ["Cu", "2a", 0.75, 0.25, 0], ["O", "2b", 0.75, 0.25, 0.5], ["Se", "2c", 0.25, 0.25, 0.8269]], "relaxed_in": "PBEsol", "starting_structure": "a calculated one from the Materials Project", "before_relaxation": {"space_group": "P4/nmm", "origin_choice": 2, "cell": {"a": 3.95, "c": 9.068}, "sites": [["Bi", "2c", 0.25, 0.25, 0.3602], ["Cu", "2a", 0.75, 0.25, 0], ["O", "2b", 0.75, 0.25, 0.5], ["Se", "2c", 0.25, 0.25, 0.8272]]}}, "values": {"volume_Å3_per_atom": 16.9, "density_g_per_cm3": 9.03, "formation_energy_eV_per_atom": -0.69, "band_gap_eV": 0.28, "least_direct_gap_eV": 0.38, "magnetic_order": "none"}, "notes_on_the_results": {"notes": ["Relaxed BiCuOSe: space group P4/nmm, 8 atoms in the primitive cell, 16.90 Å³ per atom, 9.03 g/cm³", "Neighbours: Bi has 4 O at 2.32 Å and 4 Se at 3.21 Å. Cu has 4 Se at 2.48 Å and 4 Cu at 2.76 Å [CuSe₄ tetrahedron, angles 103 to 113°]. O has 4 Bi at 2.32 Å. Se has 4 Cu at 2.48 Å and 4 Bi at 3.21 Å. The shortest Bi–Cu distance is 3.74 Å and Bi–Bi 3.74 Å.", "Formation energy: −0.690 eV per atom, from rhombohedral Bi (space group R-3m), fcc Cu (space group Fm-3m), O₂ molecules and trigonal Se (space group P3_121).", "Magnetism: no moments survive from a start with parallel spins.", "Band gap (PBEsol): 0.28 eV, indirect, from a point near k = (0.19, 0.17, 0.04) to Z. The least direct gap is 0.38 eV, at Z. Spin–orbit coupling, which is left out, may narrow or close this gap. In our tests on 266 insulators with bismuth, pooled over methods from PBE and r²SCAN to hybrids and G₀W₀, it took 0.45 eV off the gap in the median, and up to 1.7. Here k is in the reciprocal axes of the conventional cell."]}, "run_times": {"this_calculation": ["VASP, PBEsol single point, 2 runs (8 atoms): 29 s (32 k-points, spin-polarised, light settings) and 29 s (144 k-points) on 16 vCPUs.", "The learned potential PET-OMat, finite-difference Hessian to precondition DFT's relaxation, 2 runs (8 atoms): 8 to 9 s each on 4 vCPUs (Intel Xeon).", "VASP, PBEsol relaxation, 2 runs (8 atoms): 68 s (72 k-points, 4 steps) and 82 s (144 k-points, 3 steps) on 16 vCPUs.", "VASP, PBEsol single point with band energies (8 atoms, 144 k-points, bands at 132 k-points): 75 s on 16 vCPUs (Intel Xeon).", "Together these used 77 vCPU-minutes."]}}